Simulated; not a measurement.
{"formula": "YVO4", "space_group": "I4_1/amd", "property": "a calculation that gave no result", "of": {"calculation": "a search for hops in a learned potential", "settings": {"ion": "O", "by": "interstitial"}}, "method": {"name": "a search for hops in a learned potential, for the crystal as relaxed in r²SCAN", "program": "UPET 0.3.1, and the DFT code"}, "notes": ["The remaining notes are on the crystal's structure and ground state.", "In our tests on thirteen oxides of pentavalent V, the gap in r²SCAN was from 13% narrower than the measured one to 30% wider, and more often wider."], "caution": "The crystal's structure or ground state is in some doubt; see the notes after the results.", "structure": {"origin_choice": 2, "cell": {"a": 7.129, "c": 6.284}, "sites": [["Y", "4a", 0, 0.75, 0.125], ["V", "4b", 0, 0.25, 0.375], ["O", "16h", 0, 0.066, 0.2014]], "relaxed_in": "r²SCAN", "starting_structure": "a measured one from the Crystallography Open Database"}, "ground_state": {"method": "r²SCAN", "program": "dft", "energy_above_hull_meV_per_atom": 0, "magnetic_order": "none"}, "notes_on_the_results": {"notes": ["No barrier is given for interstitial O, since the search in the learned potential failed to reach the saddle of a hop that may decide the barrier, and a second search, in PET-OMat, gave no sound path either. So DFT had no sound path to calculate. The search ran in the learned potential PET-MAD, in a supercell of 48 atoms that repeats every 9.5 Å, with the crystal's lattice held. The interstitial and its saddles were then relaxed again in a cell of 288 atoms (16.1 Å), whose energies are given. The potential has no notion of charge. The interstitial is at (0.10, 0.04, 0.24), with 1 V at 1.87 Å and 1 O at 1.49 Å. Energies are counted from the interstitial's lowest form. The lowest hops are one in which 2 atoms move together, by 2.80 and 0.78 Å, with its saddle at 0.84 eV (1.28 in the smaller cell); one in which 2 atoms move together, by 2.54 and 0.78 Å, at 1.29 eV in the smaller cell; one in which 2 atoms move together, by 2.49 and 0.78 Å, at 1.81 eV in the smaller cell; one in which 2 atoms move together, by 3.65 and 0.78 Å, at 1.84 eV in the smaller cell. A saddle that is given only for the smaller cell couldn't be followed into the larger. Of 24 candidate hops, 5 were followed to a saddle, and 1 of those proved to be several hops in a row. As the potential relaxes them, without DFT, the hops that it followed to a saddle cross the crystal along ⟨111⟩ at 0.84 eV, which fails a check and may be far off. That figure doesn't count as a value. Halfway along, and roughly relaxed by the potential in the smaller cell, one hop whose saddle wasn't reached lies at 0.47 eV. The search broke down there, so that is no result. Its band had its highest image at 7.54 eV when given up, which is no result either. The search was then repeated with PET-OMat as the potential. As the potential relaxes them, without DFT, the hops that it followed to a saddle cross the crystal in all three directions at 0.89 eV, which is at best an upper limit. That figure doesn't count as a value. Halfway along, and roughly relaxed by the potential in the smaller cell, 2 hops whose saddles weren't reached lie at 0.22 eV and 1.04 eV. The search broke down there, so that is no result. One of their bands had its highest image at 10.03 eV when given up, which is no result either. Every barrier, place, length and energy here, but the perfect crystal's, comes from structures that the learned potential relaxed and DFT didn't. Fixed settings of the search for hops, unless a run says otherwise: BFGS relaxes the defect's forms to 0.015 eV/Å or for 150 steps, whichever comes first. A band starts with 5 to 9 images between its ends, and has springs of 1 eV/Å² and the improved tangent. FIRE moves it to 0.3 eV/Å or for 25 steps, and then, with its top image climbing and looser limits for the others, to 0.04 eV/Å or for 80 steps. A band that passes a resting place is split there. A top image that hasn't settled is then moved on its own, by BFGS. A hop is given up if its ends relax to other places, if over 0.12 eV/Å is left on its top image, or if an atom jumps over 2.2 Å between images. In a larger cell BFGS relaxes each form and saddle to 0.01 eV/Å or for 110 steps, with a saddle kept from moving along its band. Any band still running 120 minutes into the search is stopped, and so is any relaxation at 180 minutes. Within one search, any second potential only recalculates the energies, with no atom moved, and its figures aren't given here.", "In hindsight, the atoms don't move in step in the hops whose moves are 2.54 and 0.78 Å; and 2.49 and 0.78 Å, though they're said to move together. At the top of each path, at least one of them has under a third of the fastest one's pace, for the length of its move.", "The remaining notes are on the crystal's structure and ground state.", "Only estimates put some other structures of this formula higher, so one may still be lower. They rest on stored DFT results in the DFT code's r²SCAN and the DFT code's r²SCAN+rVV10, shifted by a fit to the scale of the DFT code's r²SCAN. Only the shift depends on structures that a learned potential relaxed."]}, "run_times": {"this_calculation": ["The learned potential PET-MAD, relaxations and nudged elastic bands for an interstitial's hops (49 atoms, at least 5 paths, minima and saddles relaxed again with 289 atoms): 34 min on 16 vCPUs (AMD EPYC).", "The learned potential PET-OMat, relaxations and nudged elastic bands for an interstitial's hops (49 atoms, at least 7 paths, minima and saddles relaxed again with 289 atoms): 27 min on 16 vCPUs (AMD EPYC).", "Together these used 16 vCPU-hours."]}}